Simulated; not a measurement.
{"formula": "HfCoAl3", "space_group": "Pnma", "property": "Bader charges", "method": {"name": "r²SCAN, with Bader's analysis of the density", "program": "our DFT code", "known_error": "In our tests on over 100 crystals, our DFT code's and VASP's mean charges of an element differed by 0.01 e in the median, and by about 0.3 e at most, in perchlorates, where our DFT code's match a calculation with all the electrons."}, "notes": ["Sites are numbered by element in the order of the structure's list, and are given only where an element's atoms differ by 0.05 e or more.", "A Bader charge is not an oxidation state: in a salt it's usually smaller, and in an alloy it also counts how the atoms share the space.", "Our own script averages the atoms' charges, and gives any maximum of the density on a bond between two like atoms of a non-metal or metalloid to those atoms.", "Electrons between the atoms, as in an electride, count as an atom's unless the density has a maximum there.", "The values leave out spin–orbit coupling.", "The remaining notes are on the crystal's structure and ground state.", "r²SCAN puts the magnetic metals Cr, Fe and Co too low in energy beside many of their compounds, so one that has been made can seem unstable, most of all where that element is among its competing phases."], "structure": {"cell": {"a": 7.918, "b": 3.87, "c": 10.164}, "sites": [["Hf", "4c", 0.191, 0.25, 0.0122], ["Co", "4c", 0.112, 0.25, 0.3542], ["Al", "4c", 0.0529, 0.25, 0.5818], ["Al", "4c", 0.3514, 0.25, 0.7189], ["Al", "4c", 0.3939, 0.25, 0.296]], "relaxed_in": "r²SCAN", "starting_structure": "a calculated one from the Alexandria database"}, "values": {"mean_charges_e": {"Hf": 1.24, "Co": -4.36, "Al": 1.04}, "charges_of_unlike_sites_e": {"Al1": 1.35, "Al2": 0.7, "Al3": 1.08}, "mean_basin_volumes_Å3": {"Hf": 17.1, "Co": 28.7, "Al": 10.7}}, "ground_state": {"method": "r²SCAN", "program": "our DFT code", "energy_above_hull_meV_per_atom": 105, "magnetic_order": "none"}, "run_times": {"this_property": ["Our DFT code, r²SCAN single point with Bader charges (20 atoms, 300 k-points): 55 s on 16 vCPUs (Intel Xeon)."]}}